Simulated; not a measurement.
{"formula": "GdAgZnP2", "space_group": "P3m1", "property": "refractive index and optical absorption", "method": {"name": "r²SCAN by independent particles, moved to HSE06's gap, without excitons, local fields, phonons or spin–orbit coupling", "program": "dft", "known_error": "We have no test on magnets, and in our tests on 54 other crystals with direct gaps over 1.2 eV, it missed the refractive index measured below the gap by 3% on average."}, "notes": ["In a magnet one shift for all transitions is crude, and those within an ion's own shell, which colour many such crystals, are missing. r²SCAN misplaces the f levels of Gd, so the transitions from or to them are unreliable.", "The onsets share the error of HSE06's gap. In our tests on 80 compounds of Cu or Ag, HSE06 missed the measured gap by 0.35 eV on average, and was usually too narrow.", "The remaining notes are on the crystal's structure and ground state.", "r²SCAN can choose the wrong magnetic order, or give one to a crystal that really has none."], "caution": "Some of these results are doubtful; see the notes after them.", "structure": {"cell": {"a": 4.102, "c": 6.712}, "sites": [["Gd", "1a", 0, 0, 0], ["Ag", "1b", "1/3", "2/3", 0.355], ["Zn", "1c", "2/3", "1/3", 0.6111], ["P", "1b", "1/3", "2/3", 0.7401], ["P", "1c", "2/3", "1/3", 0.2277]], "relaxed_in": "r²SCAN", "starting_structure": "a calculated one, made by putting other elements into a structure from the Materials Project or the Crystallography Open Database and relaxing it with the learned potential PET-OMat"}, "values": {"refractive_index_at_long_wavelengths": 3.79, "electronic_permittivity": 14.4, "refractive_index_at_589_nm": 4.99, "refractive_index_at_589_nm_by_polarisation": {"across c": 4.93, "along c": 5.11}, "birefringence_at_long_wavelengths": 0.024, "birefringence_at_589_nm": 0.228, "abbe_number": null, "onset_of_direct_absorption_at_1_per_μm_eV": 1.35, "onset_above_band_gap_eV": 0.47, "onset_of_direct_absorption_at_10_per_μm_eV": 1.78, "direct_absorption_at_589_nm_per_μm": 39, "efficiency_of_an_ideal_solar_cell_0.5_μm_thick_by_direct_absorption_percent": 18.8}, "ground_state": {"method": "r²SCAN", "program": "dft", "energy_above_hull_meV_per_atom": 55, "magnetic_order": "antiferromagnetic"}, "notes_on_the_results": {"notes": ["Every transition is moved up by 0.23 eV, which makes the least direct gap 1.11 eV, as in HSE06. The band gap in HSE06 is 0.88 eV, and without phonons nothing is absorbed between the two.", "The transition across r²SCAN's least direct gap is forbidden or nearly so: its Kane energy 2|p|²/m is under 0.01 eV. The first transition at that point whose mean Kane energy is 1 eV or more lies 0.55 eV higher.", "The polarisations' onsets lie close together: their spread, from where one reaches 1 per μm to where all do, is 0.02 eV.", "Up to 8 eV, the mean ε₂, smoothed by 0.1 eV, has peaks of 19 at 2.3 eV and 16 at 3.8 eV.", "Light of 589 nm lies above the direct gap, so the index there is the real part of a complex one, which we haven't tested and which can change fast with the wavelength. The mean index doesn't rise from 656 nm to 486, where it is 5.24 and 3.74, so it has no Abbe number.", "Sunlight (AM1.5G) offers 52.1 mA/cm² above the band gap of 0.88 eV, of which a film 500 nm thick on a mirror, with no reflection at its front, absorbs 35.0 by direct transitions. With only the radiative loss of a perfect absorber with that gap, a film's efficiency would be 18.8%.", "The order of its spins splits polarisations that the given structure makes alike, so the spread of the onsets is unsure, and the birefringence may owe something to that order.", "The remaining notes are on the crystal's structure and ground state.", "At its size, the gap in r²SCAN is typically 20 to 40% too narrow, by our tests, and can be under half the real one."]}, "run_times": {"this_property": ["HSE06 single point with band energies, 2 runs (20 atoms, 3×3×3 k-mesh, bands at 5 k-points, spin-polarised): 3.0 to 3.8 min each on 16 vCPUs (Intel Xeon).", "PBEsol+U single point, 2 runs (20 atoms, 9 k-points, spin-polarised): 18 to 23 s each on 4 vCPUs (Intel Xeon).", "PBEsol+U search for the lowest filling of the orbitals (20 atoms, 9 k-points, spin-polarised, light settings): 2.5 min on 4 vCPUs (Intel Xeon).", "r²SCAN single point with independent-particle optics (20 atoms, 144 k-points, 242 bands, k·p interpolation between the k-points, spin-polarised): 6.3 min on 16 vCPUs (Intel Xeon).", "r²SCAN single point with independent-particle optics (20 atoms, 144 k-points, 1 k-point for the optics, 76 empty bands, spin-polarised): 2.4 min on 16 vCPUs (Intel Xeon).", "Together these used 4.3 vCPU-hours."]}}